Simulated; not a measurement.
{"material": "amorphous Nb₀.₉Hf₀.₁O₂.₄₅ on GaN", "family": "amorphous insulators on GaN and silicon carbide", "design": {"channel": "GaN", "host": "Nb", "guest": "Hf", "share": 0.1, "nitrogen": 0}, "what": "one cell of amorphous Nb₀.₉Hf₀.₁O₂.₄₅", "formula": "Hf3Nb26O71", "method": "Quenched from the melt with the learned potential PET-MAD, which also gave the vibrations, and relaxed with its cell in r²SCAN (our DFT code). The gap with vibrations is from one snapshot, so its difference from the gap at rest is noisy. A gap is at Γ. It passes over one filled level for every 20 anions, and up to as many empty ones that are spread over fewer than ten atoms. The number of empty levels that are passed over is 0 in r²SCAN, 0 in HSE06, and in dielectric-dependent PBE0 0 at rest and 1 in the snapshot. So those four gaps may not all end on the same level. With no empty level passed over in each, and the same filled ones, the gaps would be 3.46, 4.46, 5.00 and 4.73 eV. Our DFT code is version 0.2.0, and VASP is version 6.6.1, in our patched build r10. PET-MAD gives forces in two ways, as the gradient of its energy and by a quicker direct prediction, which needn't agree with it. This cell was quenched with the gradient, and the glasses in the method's own check against measurements with the direct forces. The optical permittivity is from r²SCAN in VASP.", "check_against_measurements": {"summary": "Barriers for holes were compared with 18 photoemission values from three groups, mostly of simple oxides on GaN. A change of insulator within one group's values was 0.63 eV off, against 1.03 eV for predicting no change, but among the metal oxides alone it was hardly better than predicting no change. Barriers for electrons failed the same check (1.6 eV off, no better than no change), and oxynitrides, the interface's own dipole and the other properties are unchecked.", "properties": {"barrier for holes": {"bar": "missed, with an error in a change of 0.63 eV, where 0.5 was allowed and predicting no change gives 1.03", "least_change_taken_as_resolved": "0.65 eV"}}, "failed": {"barrier for electrons": "an error in a change of 1.63 eV, against a bar of 0.50 and 1.60 for predicting no change"}}, "known_limit": "Against 12 measured cases on GaN and SiC, ten of this method's conduction edges were within about 0.8 eV, as often high as low. MgO's was about 3 eV too low, and that of an oxide of Al and Ti 1.5 eV too high. So a change in the barrier for electrons between insulators was no better than predicting none.", "caveats": ["By our own rule, a cell is partly crystallised if its cations' strongest Bragg peak is over half a perfect crystal's. Glassy ones have 0.15 to 0.4 of it, and some lie between.", "The hybrid's gaps of these glasses can miss those of real films by about 2 eV either way. Silica's is 9.9 eV against a measured 8.9 (Afanas'ev and Stesmans, 2000), and MgO's barriers on GaN are 2.3 eV for holes and 0.1 for electrons, against a measured 1.2 and 2.8 (Supardan and colleagues, 2019)."], "quench_ps": 14.1, "partly_crystallised": false, "density_g_cm3": 4.493, "optical_permittivity_zz": 4.439, "gap_ev": {"r2scan": 3.457, "hse06": 4.457, "dielectric_dependent_pbe0": 5.0, "dielectric_dependent_pbe0_with_vibrations": 4.873}, "cations": {"Hf": {"anions_around": 6.0, "median_bond_angstrom": 2.061}, "Nb": {"anions_around": 5.5, "median_bond_angstrom": 1.943}}, "largest_force_left_ev_angstrom": 0.036, "structure_from_learned_potential": {"lattice_angstrom": [[11.515, 0.0, 0.0], [0.0, 11.515, 0.0], [0.0, 0.0, 11.515]], "sites_fractional": [["O", 0.5186, 0.418, 0.7275], ["Nb", 0.4652, 0.4405, 0.3852], ["Nb", 0.1345, 0.8874, 0.8509], ["O", 0.0331, 0.8953, 0.382], ["Nb", 0.2015, 0.9224, 0.416], ["O", 0.2089, 0.0303, 0.8349], ["O", 0.7269, 0.0169, 0.7652], ["Nb", 0.4131, 0.2934, 0.7013], ["O", 0.9993, 0.2105, 0.0069], ["O", 0.8984, 0.4271, 0.4304], ["Nb", 0.1938, 0.3041, 0.282], ["O", 0.4025, 0.7396, 0.0629], ["O", 0.6227, 0.9189, 0.116], ["O", 0.0477, 0.1572, 0.7373], ["O", 0.3319, 0.485, 0.9811], ["Nb", 0.9373, 0.7837, 0.3118], ["O", 0.771, 0.6793, 0.5109], ["O", 0.0124, 0.336, 0.2498], ["Nb", 0.6819, 0.6743, 0.3408], ["O", 0.6545, 0.6593, 0.1897], ["O", 0.0545, 0.6591, 0.3736], ["Nb", 0.9901, 0.5104, 0.3155], ["O", 0.6416, 0.0397, 0.5466], ["O", 0.2229, 0.7799, 0.4752], ["O", 0.8221, 0.7606, 0.7323], ["O", 0.2641, 0.2352, 0.6439], ["O", 0.8502, 0.6389, 0.0215], ["O", 0.1518, 0.2609, 0.4395], ["O", 0.804, 0.3432, 0.1141], ["Nb", 0.9341, 0.9109, 0.0331], ["O", 0.7539, 0.2609, 0.5835], ["O", 0.2531, 0.7799, 0.8728], ["O", 0.5746, 0.0133, 0.3311], ["O", 0.1488, 0.472, 0.3585], ["O", 0.516, 0.8917, 0.6347], ["O", 0.1928, 0.3529, 0.1168], ["Nb", 0.3065, 0.6537, 0.9714], ["O", 0.9969, 0.524, 0.1515], ["Nb", 0.5722, 0.0094, 0.7264], ["O", 0.2078, 0.1453, 0.2396], ["O", 0.4595, 0.2955, 0.0781], ["O", 0.2338, 0.92, 0.2573], ["O", 0.7984, 0.0938, 0.3681], ["Nb", 0.1207, 0.1847, 0.5794], ["Nb", 0.5255, 0.9318, 0.4591], ["O", 0.516, 0.9576, 0.8758], ["O", 0.4426, 0.3731, 0.5246], ["Nb", 0.7979, 0.1034, 0.5246], ["Nb", 0.8856, 0.3581, 0.5739], ["O", 0.3858, 0.9708, 0.078], ["Nb", 0.1094, 0.1648, 0.8853], ["O", 0.3843, 0.2701, 0.8569], ["O", 0.9732, 0.7916, 0.1571], ["Nb", 0.4498, 0.569, 0.6986], ["O", 0.1557, 0.0359, 0.5318], ["O", 0.4156, 0.6372, 0.8373], ["Nb", 0.9594, 0.349, 0.0874], ["O", 0.3484, 0.3401, 0.3034], ["O", 0.6022, 0.7407, 0.9617], ["O", 0.6633, 0.165, 0.1397], ["O", 0.8712, 0.0083, 0.1416], ["O", 0.1326, 0.5546, 0.6037], ["Nb", 0.2427, 0.0247, 0.1236], ["Nb", 0.1434, 0.4627, 0.7363], ["O", 0.0189, 0.7723, 0.9338], ["O", 0.6016, 0.5444, 0.4001], ["Hf", 0.7149, 0.025, 0.2265], ["O", 0.1672, 0.6421, 0.0601], ["Nb", 0.6203, 0.3217, 0.1304], ["Nb", 0.7518, 0.6356, 0.6609], ["O", 0.9514, 0.1984, 0.53], ["Hf", 0.8777, 0.9192, 0.7626], ["Nb", 0.6945, 0.6068, 0.9878], ["Nb", 0.016, 0.6107, 0.9942], ["O", 0.3624, 0.561, 0.3667], ["O", 0.1257, 0.9478, 0.0429], ["O", 0.0507, 0.8689, 0.7188], ["O", 0.7119, 0.5729, 0.8373], ["Nb", 0.5146, 0.8698, 0.0159], ["O", 0.582, 0.3592, 0.2769], ["O", 0.8131, 0.881, 0.9395], ["Nb", 0.3175, 0.3247, 0.0037], ["O", 0.2422, 0.1604, 0.0131], ["O", 0.8344, 0.4891, 0.6578], ["O", 0.9868, 0.0008, 0.8904], ["O", 0.5882, 0.643, 0.6518], ["Hf", 0.2204, 0.607, 0.463], ["O", 0.0361, 0.3577, 0.6557], ["O", 0.566, 0.7856, 0.4037], ["O", 0.7852, 0.842, 0.3169], ["O", 0.971, 0.45, 0.956], ["O", 0.3688, 0.9639, 0.4485], ["O", 0.8756, 0.9842, 0.5979], ["O", 0.6266, 0.4649, 0.0403], ["O", 0.5018, 0.1546, 0.6922], ["O", 0.163, 0.3184, 0.8653], ["O", 0.8542, 0.624, 0.3092], ["O", 0.3029, 0.4478, 0.7249], ["O", 0.3538, 0.6199, 0.584], ["O", 0.1134, 0.5742, 0.8496]]}, "structure_after_r2scan": {"lattice_angstrom": [[11.281, -0.015, -0.013], [-0.015, 11.574, 0.082], [-0.013, 0.082, 11.569]], "sites_fractional": [["O", 0.525, 0.4245, 0.7083], ["Nb", 0.4631, 0.437, 0.3824], ["Nb", 0.1421, 0.8881, 0.854], ["O", 0.0256, 0.893, 0.3843], ["Nb", 0.1958, 0.9225, 0.419], ["O", 0.2153, 0.032, 0.8346], ["O", 0.7292, 0.0174, 0.7624], ["Nb", 0.4159, 0.2983, 0.6957], ["O", 0.9973, 0.2082, 0.0011], ["O", 0.8912, 0.4245, 0.4307], ["Nb", 0.1887, 0.3066, 0.2772], ["O", 0.408, 0.7369, 0.0686], ["O", 0.6279, 0.9178, 0.1159], ["O", 0.0454, 0.1544, 0.7351], ["O", 0.3323, 0.4833, 0.9926], ["Nb", 0.9334, 0.7804, 0.3128], ["O", 0.7802, 0.6829, 0.5069], ["O", 0.007, 0.3354, 0.2515], ["Nb", 0.6745, 0.6727, 0.3416], ["O", 0.6391, 0.6594, 0.194], ["O", 0.0465, 0.655, 0.3761], ["Nb", 0.9822, 0.507, 0.3133], ["O", 0.6395, 0.0388, 0.5469], ["O", 0.2183, 0.7782, 0.4729], ["O", 0.8286, 0.7609, 0.7307], ["O", 0.2634, 0.2371, 0.647], ["O", 0.849, 0.6391, 0.0213], ["O", 0.1584, 0.2588, 0.4361], ["O", 0.8095, 0.343, 0.1103], ["Nb", 0.9369, 0.9096, 0.0343], ["O", 0.7526, 0.2572, 0.591], ["O", 0.2635, 0.7827, 0.8804], ["O", 0.5741, 0.0087, 0.3335], ["O", 0.1447, 0.4721, 0.3572], ["O", 0.5088, 0.8953, 0.6391], ["O", 0.1762, 0.3488, 0.1078], ["Nb", 0.3112, 0.6511, 0.9773], ["O", 0.9984, 0.5233, 0.1495], ["Nb", 0.5705, 0.0113, 0.7278], ["O", 0.2117, 0.1498, 0.2351], ["O", 0.461, 0.2908, 0.0776], ["O", 0.2273, 0.925, 0.2604], ["O", 0.8004, 0.0921, 0.3702], ["Nb", 0.12, 0.1856, 0.5766], ["Nb", 0.5229, 0.9289, 0.4629], ["O", 0.5169, 0.9596, 0.8776], ["O", 0.4352, 0.3598, 0.5168], ["Nb", 0.7981, 0.1029, 0.5263], ["Nb", 0.882, 0.359, 0.5772], ["O", 0.3895, 0.9708, 0.0833], ["Nb", 0.1091, 0.1617, 0.8812], ["O", 0.3903, 0.2835, 0.8549], ["O", 0.9741, 0.7896, 0.1595], ["Nb", 0.4527, 0.5752, 0.6983], ["O", 0.1515, 0.0359, 0.5336], ["O", 0.418, 0.6299, 0.8421], ["Nb", 0.9694, 0.3478, 0.0817], ["O", 0.3459, 0.3513, 0.2854], ["O", 0.6045, 0.7429, 0.9581], ["O", 0.6657, 0.1641, 0.1446], ["O", 0.875, 0.0046, 0.1435], ["O", 0.1277, 0.5527, 0.6066], ["Nb", 0.2448, 0.0264, 0.1261], ["Nb", 0.1427, 0.4624, 0.7416], ["O", 0.0228, 0.7727, 0.9362], ["O", 0.6001, 0.54, 0.4074], ["Hf", 0.7165, 0.0226, 0.2299], ["O", 0.1689, 0.6452, 0.065], ["Nb", 0.6252, 0.3208, 0.1305], ["Nb", 0.7558, 0.6406, 0.6561], ["O", 0.9517, 0.2024, 0.526], ["Hf", 0.8825, 0.9196, 0.7623], ["Nb", 0.6921, 0.6049, 0.9817], ["Nb", 0.0176, 0.612, 0.9956], ["O", 0.361, 0.5599, 0.3739], ["O", 0.1278, 0.9491, 0.0425], ["O", 0.0584, 0.8682, 0.7219], ["O", 0.7102, 0.5717, 0.8339], ["Nb", 0.5177, 0.8692, 0.0167], ["O", 0.5862, 0.3611, 0.2749], ["O", 0.8151, 0.8816, 0.9388], ["Nb", 0.3184, 0.3217, 0.0014], ["O", 0.2448, 0.1599, 0.0099], ["O", 0.8337, 0.4913, 0.6566], ["O", 0.9906, 0.0004, 0.8893], ["O", 0.5903, 0.6577, 0.6524], ["Hf", 0.2141, 0.6061, 0.465], ["O", 0.0346, 0.356, 0.6579], ["O", 0.5598, 0.7821, 0.4107], ["O", 0.7781, 0.8384, 0.3145], ["O", 0.9735, 0.4521, 0.9522], ["O", 0.3643, 0.9654, 0.4501], ["O", 0.8803, 0.9852, 0.5977], ["O", 0.6245, 0.4644, 0.0392], ["O", 0.5033, 0.1586, 0.6954], ["O", 0.1626, 0.3175, 0.8615], ["O", 0.8469, 0.6196, 0.3021], ["O", 0.3041, 0.4496, 0.7231], ["O", 0.3506, 0.623, 0.5873], ["O", 0.1232, 0.5767, 0.854]]}, "run_times": ["r²SCAN and HSE06 on the channel's crystal in our DFT code (4 atoms): 11 s on 16 vCPUs (Intel Xeon).", "melt and quench of the insulator on the channel with PET-MAD, 10 runs (284 atoms): 696 to 1,613 s each on 16 vCPUs (AMD EPYC, Intel Xeon).", "r²SCAN relaxation of the stack in our DFT code, 10 runs (374 atoms): 501 to 813 s each on 16 vCPUs (AMD EPYC, Intel Xeon).", "melt, quench and vibrations of the glass with PET-MAD, on its energy's gradient, 6 runs (100 atoms): 2,597 to 3,628 s each on 4 vCPUs (AMD EPYC, Intel Xeon).", "r²SCAN relaxation of the glass in our DFT code, 6 runs (100 atoms): 145 to 1,783 s each on 16 vCPUs (AMD EPYC, Intel Xeon).", "levels of the glass in our DFT code, once with HSE06 and twice with dielectric-dependent PBE0, 6 runs (100 atoms): 257 to 800 s each on 16 vCPUs (AMD EPYC, Intel Xeon)."]}